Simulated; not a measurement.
{"formula": "HgCd3Te4", "space_group": "I-42m", "property": "a calculation that gave no result", "of": {"calculation": "the study of a defect in HSE06", "settings": {"put": "Er", "on": "Hg"}}, "method": {"name": "the study of a defect in HSE06, for the crystal as relaxed in r²SCAN+rVV10", "program": "VASP 6.6.1"}, "notes": ["The remaining notes are on the crystal's structure and ground state.", "Without spin–orbit coupling, a narrow gap in r²SCAN+rVV10 of a compound of Sb, Te, Hg or Tl can be too wide as well as too narrow.", "With spin–orbit coupling a gap in r²SCAN+rVV10 is usually too narrow, so it needn't be nearer the real one than the gap without."], "structure": {"cell": {"a": 6.518, "c": 13.042}, "sites": [["Hg", "2a", 0, 0, 0], ["Cd", "2b", 0, 0, 0.5], ["Cd", "4d", 0, 0.5, 0.25], ["Te", "8i", 0.2494, 0.2494, 0.3747]], "relaxed_in": "r²SCAN+rVV10", "starting_structure": "a calculated one from the Alexandria database"}, "ground_state": {"method": "r²SCAN+rVV10", "program": "our DFT code", "energy_above_hull_meV_per_atom": 3, "magnetic_order": "none"}, "notes_on_the_results": {"notes": ["Not enough of the hybrid's runs finished soundly to give an energy."]}, "run_times": {"this_calculation": ["Our DFT code, r²SCAN single point, 2 runs (8 atoms): 5 s (32 k-points) and 15 s (147 k-points) on 4 vCPUs (Intel Xeon 6975P-C).", "Our DFT code, r²SCAN single point with band energies, 3 runs (8 atoms, 75 k-points): from 7 s (bands at 4 k-points) to 22 s (bands at 61 k-points) on 4 vCPUs (AMD EPYC), summing to 49 s.", "Our DFT code, HSE06 single point (8 atoms, 75 k-points): 80 s on 16 vCPUs (Intel Xeon).", "Our DFT code, r²SCAN DFPT Γ-point phonons, permittivity and Born charges with their ground state (8 atoms, 147 k-points, further k-points of its own for the field's response): 69 s on 16 vCPUs (AMD EPYC).", "pydefect, finite-size charge corrections, 8 runs: 2 to 3 s each on 4 vCPUs, summing to 21 s."]}}